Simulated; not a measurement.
{"layers_of": "P", "formula": "P", "series": "Only the coverage changes.", "face": "Cu(111)", "about": "Part of a network of reactions for the thermal atomic layer deposition of Cu on itself. The slab was cut from the crystal at rev-vdW-DF2's lattice (a = 3.608 Å), and is 6.2 Å thick, with its lowest 50% of atoms held. In rev-vdW-DF2's tests of this slab with Cl, CO and an adatom, a finer k-mesh than the energies' moved an energy of adsorption by up to 0.02 eV (1.4%), a wider cell (where the site was the same) by 0.03 eV (2.2%), and more held layers by 0.04 eV (3.0%), where the percentages are of those energies' mean size.", "method": "Plane-wave PAW DFT in our DFT code. rev-vdW-DF2 made the structures and vibrations, from starts that learned potentials proposed, and r²SCAN+rVV10, optB88-vdW and RPBE are single points on those structures. optB88-vdW is close kin to rev-vdW-DF2, so their agreement shows little. RPBE has no dispersion, so it binds large fragments too weakly, to the slab and to each other. A star marks what is adsorbed. Energies are electronic, with no zero-point energy unless they say so. PET-MAD ran with D3 dispersion. The slab is Cu64, with its lowest 32 atoms held, in a cell of 0.90 nm² by 22.5 Å, with a dipole correction. Its k-mesh is 2×2 shifted for structures and 4×4 shifted for energies, which are extrapolated from a Gaussian smearing of 0.2 eV. Each energy had a search for lower electronic states. rev-vdW-DF2's also tested for a magnet, and the other methods have spin only where it found one. Each layer is the lowest that was found with every copy whole and touching the slab, and with no atom of the slab over about 1.8 Å from its site. It has to repeat with the cell, so an order that doesn't fit is missed. Copies may not come within bonding distance, of about 1.25 single bonds, except by metal, Si or B atoms, or as bare P. Nothing here tests a layer against breaking up, or against a compound of the film.", "known_errors": ["Against 9 binding energies of H, O and small molecules on Ru, Rh and Ir, derived from measurements, the mean absolute error was 0.33 eV (29% of the mean size) in rev-vdW-DF2, 0.49 (43%) in r²SCAN+rVV10, 0.33 (29%) in optB88-vdW and 0.29 (25%) in RPBE. In rev-vdW-DF2, all of them were too strong. RPBE's error is mostly that of NH₃ and two alkanes, which it binds too weakly or not at all. In rev-vdW-DF2, 7 differences between them of over 0.2 eV (0.61 on average) were 25% off, and 100% had the right sign. So rev-vdW-DF2 missed our pass mark (0.2 eV and 25%, with differences under 50% off and 85% right in sign). Trends between faces are barely tested. No measured case had a halogen, a precursor or a large ligand, or was on Mo or a compound.", "Against the 7 densest layers seen in vacuum on Ru and Rh, the mean absolute error was 0.10 of a layer (17% of the mean size) in rev-vdW-DF2, 0.14 (23%) in r²SCAN+rVV10, 0.10 (17%) in optB88-vdW and 0.08 (14%) in RPBE. Ours end where one more molecule binds by under 30 kT, partly at assumed temperatures, and Cl's and Br's were 56% and 31% too dense in rev-vdW-DF2, though slow sticking may limit the measured ones. Against 2 measured falls of binding with coverage on Ru, the mean absolute error was 0.18 eV (41% of the mean size) in rev-vdW-DF2, 0.15 (34%) in r²SCAN+rVV10, 0.18 (40%) in optB88-vdW and 0.07 (16%) in RPBE. So rev-vdW-DF2 met our pass mark (20% in the layers, and 0.2 eV and 50% in the falls). No measured case was of a large ligand, or on Mo or a compound.", "For 42 random fragments and faces, a search twice as long from another seed differed by 0.010 eV a copy on average over 216 counts (4% of their mean change with coverage), and 0.24 at worst, where no atom of the slab had moved by over 0.8 Å. Where one had, it was 0.037 eV a copy on average over 69 counts (11% of their mean change with coverage), and 0.23 at worst.", "In 54 random cases with no spin in the narrower cells, VASP's r²SCAN+rVV10 gave the changes in a copy's mean energy with coverage within 0.011 eV of this program's on average (2.4% of their mean size), and 0.05 eV at worst."], "search": "At each count the learned potential PET-MAD began 64 to 80 relaxations, of ordered and random arrangements and of changes to the lowest. Another learned potential also ranked the lowest, with short anneals. DFT relaxed up to 4 of each count, and a lower one may exist.", "reaction": "PH3(g) → P* + 1.5 H2(g)", "how_to_read": "A further copy's energy is the mean for those added since the row before. Structures have z from the clean slab's highest atom. Only the last listed copy vibrates, with everything else still, and it needn't be a typical one.", "clean_face_in_rev-vdW-DF2": {"sides_Å": [[10.2, 0.0], [-5.1, 8.84]], "repeats_of_its_smallest_cell": 16, "work_function_eV": 5.02, "highest_atoms_Å": "Cu -0.03 1.49 -2.06; Cu -1.30 3.70 -2.06; Cu -2.58 5.91 -2.06; Cu -3.85 8.12 -2.06; Cu 2.52 1.49 -2.06; Cu 1.25 3.70 -2.06; Cu -0.03 5.91 -2.06; Cu -1.30 8.12 -2.06; Cu 5.08 1.49 -2.06; Cu 3.80 3.70 -2.06; Cu 2.52 5.91 -2.06; Cu 1.25 8.12 -2.06; Cu 7.63 1.49 -2.06; Cu 6.35 3.70 -2.06; Cu 5.07 5.91 -2.06; Cu 3.80 8.12 -2.06; Cu 1.24 0.75 0.00; Cu -0.03 2.96 0.00; Cu -1.31 5.17 0.00; Cu -2.58 7.38 0.00; Cu 3.80 0.75 0.00; Cu 2.52 2.96 0.00; Cu 1.24 5.17 0.00; Cu -0.03 7.38 0.00; Cu 6.35 0.75 0.00; Cu 5.07 2.96 0.00; Cu 3.80 5.17 0.00; Cu 2.52 7.38 0.00; Cu 8.90 0.75 0.00; Cu 7.62 2.96 0.00; Cu 6.35 5.17 0.00; Cu 5.07 7.38 0.00"}, "layers": [{"copies": 1, "per_nm²": 1.1, "each_further_copy_eV": {"rev-vdW-DF2": -0.48, "r²SCAN+rVV10": -0.63, "optB88-vdW": -0.44, "RPBE": -0.06, "range": "0.57 eV, 142% of their mean size (0.19 eV without RPBE)", "signs": "agree"}, "in_rev-vdW-DF2": {"copies_by_their_bonds": {"P to 3 Cu": 1}, "bonds_to_the_slab_Å": {"P–Cu": "2.22"}, "mean_bader_charge_e": -0.24, "work_function_eV": 5.2, "largest_move_of_a_slab_atom_Å": 0.11, "the_last_copy's_wavenumbers_cm-1": "187 189 318", "structure_Å": "P 1.25 6.65 1.62"}}, {"copies": 4, "per_nm²": 4.4, "each_further_copy_eV": {"rev-vdW-DF2": -0.74, "r²SCAN+rVV10": -0.83, "optB88-vdW": -0.68, "RPBE": -0.36, "range": "0.47 eV, 72% of their mean size (0.15 eV without RPBE)", "signs": "agree"}, "mean_of_all_copies_eV": {"rev-vdW-DF2": -0.67, "r²SCAN+rVV10": -0.78, "optB88-vdW": -0.62, "RPBE": -0.28}, "in_rev-vdW-DF2": {"copies_by_their_bonds": {"P to 3 Cu": 4}, "bonds_to_the_slab_Å": {"P–Cu": "2.29 to 2.80"}, "to_the_nearest_other_copy_Å": "2.21 to 2.22", "contacts_of_bonding_length_between_copies": {"P–P": 3}, "mean_bader_charge_e": -0.16, "work_function_eV": 5.11, "largest_move_of_a_slab_atom_Å": 0.11, "the_last_copy's_wavenumbers_cm-1": "168 260 285", "structure_Å": "P 6.43 8.20 1.82; P 3.35 6.33 1.97; P 4.24 8.44 1.98; P 1.16 6.58 1.81"}}, {"copies": 6, "per_nm²": 6.7, "each_further_copy_eV": {"rev-vdW-DF2": -0.66, "r²SCAN+rVV10": -0.65, "optB88-vdW": -0.6, "RPBE": -0.25, "range": "0.41 eV, 76% of their mean size (0.06 eV without RPBE)", "signs": "agree"}, "mean_of_all_copies_eV": {"rev-vdW-DF2": -0.67, "r²SCAN+rVV10": -0.74, "optB88-vdW": -0.61, "RPBE": -0.27}, "in_rev-vdW-DF2": {"copies_by_their_bonds": {"P to 2 Cu": 4, "P to 3 Cu": 2}, "bonds_to_the_slab_Å": {"P–Cu": "2.33 to 2.48"}, "to_the_nearest_other_copy_Å": "2.27 to 2.30", "contacts_of_bonding_length_between_copies": {"P–P": 6}, "mean_bader_charge_e": -0.11, "work_function_eV": 4.98, "largest_move_of_a_slab_atom_Å": 0.15, "the_last_copy_is_bonded": "P to 2 Cu", "the_last_copy's_wavenumbers_cm-1": "204 254 282", "structure_Å": "P 0.11 1.56 1.94; P 12.44 0.72 2.03; P -1.46 6.55 1.93; P 0.44 3.84 2.03; P -1.78 4.27 2.03; P -3.59 7.41 2.03"}}, {"copies": 8, "per_nm²": 8.9, "each_further_copy_eV": {"rev-vdW-DF2": -0.61, "r²SCAN+rVV10": -0.76, "optB88-vdW": -0.55, "RPBE": -0.12, "range": "0.64 eV, 125% of their mean size (0.21 eV without RPBE)", "signs": "agree"}, "mean_of_all_copies_eV": {"rev-vdW-DF2": -0.66, "r²SCAN+rVV10": -0.74, "optB88-vdW": -0.6, "RPBE": -0.23}, "in_rev-vdW-DF2": {"copies_by_their_bonds": {"P to 3 Cu": 7, "P to 2 Cu": 1}, "bonds_to_the_slab_Å": {"P–Cu": "2.25 to 2.66"}, "to_the_nearest_other_copy_Å": "2.10 to 2.25", "contacts_of_bonding_length_between_copies": {"P–P": 6}, "mean_bader_charge_e": -0.14, "work_function_eV": 5.13, "largest_move_of_a_slab_atom_Å": 0.29, "the_last_copy_is_bonded": "P to 3 Cu", "the_last_copy's_wavenumbers_cm-1": "151 260 273", "structure_Å": "P 6.12 2.08 1.85; P 7.56 0.37 1.96; P -3.73 6.36 1.89; P 1.42 3.75 1.95; P 2.59 5.74 1.99; P 1.28 -0.38 1.89; P 1.08 7.40 2.02; P -0.77 4.08 1.84"}}, {"copies": 10, "per_nm²": 11.1, "each_further_copy_eV": {"rev-vdW-DF2": -0.41, "r²SCAN+rVV10": -0.37, "optB88-vdW": -0.33, "RPBE": 0.07, "range": "0.48 eV, 163% of their mean size (0.08 eV without RPBE)", "signs": "differ, but only by RPBE's"}, "mean_of_all_copies_eV": {"rev-vdW-DF2": -0.61, "r²SCAN+rVV10": -0.67, "optB88-vdW": -0.54, "RPBE": -0.17}, "in_rev-vdW-DF2": {"copies_by_their_bonds": {"P to 3 Cu": 9, "P to 2 Cu": 1}, "bonds_to_the_slab_Å": {"P–Cu": "2.24 to 2.75"}, "to_the_nearest_other_copy_Å": "2.18 to 2.27", "contacts_of_bonding_length_between_copies": {"P–P": 9}, "mean_bader_charge_e": -0.12, "work_function_eV": 5.03, "largest_move_of_a_slab_atom_Å": 0.26, "the_last_copy_is_bonded": "P to 3 Cu", "the_last_copy's_wavenumbers_cm-1": "212 242 293", "structure_Å": "P -0.33 1.46 2.07; P 1.57 8.34 2.08; P -0.63 8.71 2.06; P 3.72 3.34 1.87; P 7.59 1.58 1.97; P 4.19 6.75 2.04; P 5.35 4.78 1.98; P -4.36 8.30 2.02; P 0.12 5.05 1.85; P -1.45 6.59 2.03"}}, {"copies": 12, "per_nm²": 13.3, "each_further_copy_eV": {"rev-vdW-DF2": -0.45, "r²SCAN+rVV10": -0.37, "optB88-vdW": -0.37, "RPBE": 0.07, "range": "0.52 eV, 165% of their mean size (0.08 eV without RPBE)", "signs": "differ, but only by RPBE's"}, "mean_of_all_copies_eV": {"rev-vdW-DF2": -0.58, "r²SCAN+rVV10": -0.62, "optB88-vdW": -0.51, "RPBE": -0.13}, "in_rev-vdW-DF2": {"copies_by_their_bonds": {"P to 2 Cu": 8, "P to 3 Cu": 4}, "bonds_to_the_slab_Å": {"P–Cu": "2.32 to 2.60"}, "to_the_nearest_other_copy_Å": "2.19 to 2.26", "contacts_of_bonding_length_between_copies": {"P–P": 12}, "mean_bader_charge_e": -0.1, "work_function_eV": 4.97, "largest_move_of_a_slab_atom_Å": 0.21, "the_last_copy_is_bonded": "P to 3 Cu", "the_last_copy's_wavenumbers_cm-1": "194 270 327", "structure_Å": "P 5.76 8.32 2.03; P 3.21 3.91 2.03; P 3.12 6.16 2.16; P 2.28 9.36 2.09; P -0.28 4.94 2.09; P 0.57 1.74 2.16; P 8.61 2.33 2.06; P 7.85 5.90 1.99; P 5.30 1.48 1.99; P -2.20 8.14 2.14; P 5.46 3.72 2.15; P 0.96 6.74 2.06"}}, {"copies": 14, "per_nm²": 15.5, "each_further_copy_eV": {"rev-vdW-DF2": 0.0, "r²SCAN+rVV10": 0.05, "optB88-vdW": 0.08, "RPBE": 0.43, "range": "0.43 eV, 307% of their mean size (0.08 eV without RPBE)", "signs": "too near zero to tell"}, "mean_of_all_copies_eV": {"rev-vdW-DF2": -0.5, "r²SCAN+rVV10": -0.52, "optB88-vdW": -0.43, "RPBE": -0.05}, "in_rev-vdW-DF2": {"copies_by_their_bonds": {"P to 3 Cu": 8, "P to 2 Cu": 3, "no bond to the slab": 2, "P to 1 Cu": 1}, "bonds_to_the_slab_Å": {"P–Cu": "2.31 to 2.82"}, "to_the_nearest_other_copy_Å": "2.18 to 2.29", "contacts_of_bonding_length_between_copies": {"P–P": 17}, "mean_bader_charge_e": -0.09, "work_function_eV": 4.81, "largest_move_of_a_slab_atom_Å": 0.27, "the_last_copy_is_bonded": "P to 3 Cu", "the_last_copy's_wavenumbers_cm-1": "177 307 317", "structure_Å": "P -0.39 6.27 1.90; P -2.85 8.47 2.06; P 5.70 -0.48 1.93; P 2.46 7.69 3.12; P 6.81 2.08 2.06; P -5.98 8.32 1.93; P 0.95 4.58 2.42; P -2.60 6.25 2.23; P 2.81 5.72 2.10; P 4.02 0.57 3.08; P 10.20 1.53 2.16; P -1.51 3.18 2.14; P 5.40 3.79 2.22; P 3.59 2.50 2.00"}}], "denser_layers": "With 16 copies DFT's relaxations left no such layer: a copy rose out of contact with the slab (3 starts). So the last row is where the search ended, and a real layer may saturate before or after it.", "whether_the_methods_agree_on_further_copies": {"margin_eV": 0.05, "on_each_member's_sign": {"agree": 4, "disagree": 2, "too_close_to_tell": 1}, "on_each_pair's_order": {"agree": 17, "disagree": 1, "too_close_to_tell": 3}}, "run_times": ["a search for a fragment's layers with the learned potential PET-MAD (84 atoms): 2,138 s on 16 vCPUs (AMD EPYC).", "anneals by molecular dynamics, and relaxations with a learned potential, and not DFT, 8 runs (65 to 80 atoms): 94 to 166 s each on one shared H100.", "relaxations with a learned potential, and not DFT, 8 runs (65 to 80 atoms): 1 to 3 s each on one shared H100.", "rev-vdW-DF2 relaxation of a slab in our DFT code, 32 runs (64 to 80 atoms): 26 to 501 s each on 16 vCPUs (AMD EPYC, Intel Xeon).", "rev-vdW-DF2 single point on a slab in our DFT code, with a search for lower electronic states, 9 runs (64 to 78 atoms): 61 to 927 s each on 16 vCPUs (AMD EPYC, Intel Xeon).", "r²SCAN+rVV10 single point on a slab in our DFT code, with a search for lower electronic states, 8 runs (64 to 78 atoms): 138 to 531 s each on 16 vCPUs (AMD EPYC, Intel Xeon).", "optB88-vdW single point on a slab in our DFT code, with a search for lower electronic states, 8 runs (64 to 78 atoms): 44 to 178 s each on 16 vCPUs (AMD EPYC, Intel Xeon).", "RPBE single point on a slab in our DFT code, with a search for lower electronic states, 8 runs (64 to 78 atoms): 42 to 144 s each on 16 vCPUs (AMD EPYC, Intel Xeon).", "rev-vdW-DF2 force constants of an adsorbate by finite differences in our DFT code, 7 runs (65 to 78 atoms): 58 to 383 s each on 16 vCPUs (AMD EPYC, Intel Xeon)."]}